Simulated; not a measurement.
{"formula": "NiPdPuO6", "space_group": "P-31c", "property": "relaxed structure and formation energy", "method": {"name": "r²SCAN+U (U = 2.4 eV on Ni)", "program": "dft", "known_error": "On oxides and halides with a U in our tests, it missed measured formation enthalpies by 0.03 eV per atom and volumes by 1% on average."}, "notes": ["A learned potential took the relaxation's first steps, and DFT finished it. No distortion of lower symmetry was looked for, except any that an order of spins or orbitals brings, so the crystal may be unstable against one.", "The values with spin–orbit coupling rest on a further run, with no atom moved and the spins started along c. All the others leave it out. With Pa to Cm we haven't tested the coupling's effect on the formation energy against measurement, and it can differ much between functionals and between programs.", "The hull is built from a list of measured and predicted phases of these elements, in the same method. Most of those were relaxed by a learned potential and then loosely by DFT, which in a few left the potential's cell as it was.", "The energies of the metals with a U, and of O₂, F₂ and Cl₂, each have a shift that is fitted to measured formation enthalpies.", "The density takes Pu's mass number as 244.", "Our list of phases has no other structure of this formula, so none was compared.", "A partly filled 5f shell has several states in r²SCAN, and a calculation can end in one that is up to 0.1 eV per atom above the lowest, with another gap and another ranking of the magnetic orders.", "The moments on plutonium are the spins alone, without the orbital moment, which opposes the spin and is usually as large or larger. The real moments on plutonium, and their order, may be quite different, or they may vanish.", "Plutonium has no stable isotope, so this crystal is radioactive.", "Its two gaps alone don't show whether spin–orbit coupling has inverted the bands.", "With spin–orbit coupling a gap in r²SCAN+U is usually too narrow, unless the bands are inverted, so it needn't be nearer the real one than the gap without.", "r²SCAN+U can choose the wrong magnetic order, or give one to a crystal that really has none."], "structure": {"cell": {"a": 5.176, "c": 8.914}, "sites": [["Ni", "2b", 0, 0, 0], ["Pd", "2c", "1/3", "2/3", 0.25], ["Pu", "2d", "2/3", "1/3", 0.25], ["O", "12i", -0.0085, 0.3324, 0.6271]], "relaxed_in": "r²SCAN+U (U = 2.4 eV on Ni)", "before_relaxation": {"source": "a calculated one from the Alexandria database", "space_group": "P-31c", "cell": {"a": 5.21, "c": 9.129}, "sites": [["Ni", "2b", 0, 0, 0], ["Pd", "2c", "1/3", "2/3", 0.25], ["Pu", "2d", "2/3", "1/3", 0.25], ["O", "12i", 0.0002, 0.3369, 0.6275]]}}, "values": {"formation_energy_eV_per_atom": -1.607, "energy_above_hull_meV_per_atom": 97, "band_gap_eV": 0.56, "gap_is_direct": false, "least_direct_gap_eV": 0.72, "density_g_per_cm3": 8.11, "volume_Å3_per_atom": 11.49, "magnetic_order": "ferromagnetic", "kind_of_order_is_decided_in_this_method": true, "net_moment_μB_per_formula_unit": 4.0, "formation_energy_with_spin_orbit_eV_per_atom": -1.656, "band_gap_with_spin_orbit_eV": 0.36, "dimensions_of_bonding": 3, "is_polar": false, "nearest_neighbours_Å": {"Pd–O": 2.01, "Pu–O": 2.06, "Ni–O": 2.08}, "neighbours": {"Ni": "6 O at 2.08 Å [NiO₆ octahedron, angles 87 to 93°]", "Pd": "6 O at 2.01 Å [PdO₆ octahedron, angles 87 to 93°]", "Pu": "6 O at 2.06 Å [PuO₆ octahedron, angles 84 to 94°]", "O": "1 Pd at 2.01 Å, 1 Pu at 2.06 Å and 1 Ni at 2.08 Å"}, "shortest_distances_of_other_pairs_Å": {"Pd–Pu": 2.99, "Ni–Pd": 3.73, "Ni–Pu": 3.73}, "lowest_mixture_of_other_formulas": [{"formula": "NiPdO3", "space_group": "R-3", "share_of_atoms": 0.556, "formation_energy_eV_per_atom": -0.86, "structure_is_by_analogy": true}, {"formula": "PuO2", "space_group": "Fm-3m", "share_of_atoms": 0.333, "formation_energy_eV_per_atom": -3.679, "structure_is_from": "the Materials Project"}, {"formula": "O2", "share_of_atoms": 0.111}], "energy_above_that_mixture_meV_per_atom": 97}, "notes_on_the_results": {"notes": ["Through its 6 O, Ni shares corners with 6 Pd and 6 Pu. Through its 6 O, Pd shares edges with 3 Pu, and corners with 6 Ni. Through its 6 O, Pu shares edges with 3 Pd, and corners with 6 Ni.", "The formation energy is relative to Ni's fitted energy, fcc Pd (ferromagnetic in r²SCAN, unlike the real metal; the moments lower that metal by about 10 meV per Pd atom), distorted δ-Pu (not its usual form, antiferromagnetic in r²SCAN, unlike the real metal) and O₂'s fitted energy.", "Occupations of the d shells' natural orbitals, out of 1 for each spin, with U = 2.4 eV on Ni: Ni, majority 1.00, 0.99 × 2, 0.98 × 2 and minority 0.99 × 3, 0.14 × 2.", "The band gap is indirect, from a point near k = (0.32, 0.29, 0.44) to Γ. Both edges of the gap belong to the majority spin. The least direct gap within one spin lies at a point near k = (0.28, 0.28, 0.39). r²SCAN puts the filled 5f levels of plutonium too high and the empty ones too low, so the real gap may be much wider than r²SCAN's, as it was by 1.5 to 2 eV in our tests of three dioxides. Here k is in the reciprocal axes of the conventional cell.", "A run with spin–orbit coupling can settle in several states, so it was started both afresh and from the saved density of a run without the coupling. The start from the density gives the values with the coupling, since it ended 51 meV per Pu atom below the fresh start, which had no gap, or one under 0.05 eV. A further start, from very small moments on Pu, ended no lower. These starts can't rule out a still lower state. Each run that read the density was on the DFT code, and its time includes a repeat of the run that saved it."]}, "run_times": {"relaxation_and_ground_state": ["The learned potential PET-OMat, first guess at the structure, which DFT may not use (18 atoms): 6 s on 4 vCPUs (AMD EPYC).", "r²SCAN+U single point, 9 runs (18 atoms): from 30 s (144 k-points, light settings) to 96 s (144 k-points, spin-polarised, light settings) on 4 vCPUs (Intel Xeon), summing to 8.4 min.", "r²SCAN+U single point, 26 runs (spin-polarised): from 20 s (18 atoms, 48 k-points) to 6.4 min (36 atoms, 72 k-points, light settings) on 16 vCPUs, summing to 47 min.", "r²SCAN+U search for the lowest filling of the orbitals (18 atoms, 18 k-points, spin-polarised, light settings): 64 s on 4 vCPUs (Intel Xeon).", "r²SCAN+U relaxation, 4 runs (spin-polarised): from 96 s (18 atoms, 196 k-points, 4 steps) to 6.0 min (18 atoms, 600 k-points, 7 steps) on 16 vCPUs (Intel Xeon), summing to 15 min.", "r²SCAN+U single point with band energies, 3 runs (18 atoms, spin-polarised): from 23 s (75 k-points, bands at 18 k-points) to 81 s (600 k-points, bands at 74 k-points) on 16 vCPUs, summing to 2.2 min.", "r²SCAN+U+SOC single point with band energies, 4 runs (18 atoms, 75 k-points): from 2.0 min to 6.5 min (both of those: bands at 18 k-points) on 16 vCPUs (Intel Xeon), summing to 18 min.", "Together these used 23 vCPU-hours."]}}